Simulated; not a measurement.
{"formula": "C24H31BN9Tl", "space_group": "R3m", "property": "relaxed structure and formation energy", "method": {"name": "r²SCAN+rVV10", "program": "dft", "known_error": "On molecular and organic crystals with hydrogen in our tests, none with a Hubbard U, it put 14 formation energies 0.1 eV per atom below their measured enthalpies, and made volumes 5% too small, on average. Its competing phases and elements may have used any of our builds. Put on one zero, their energies agreed within 0.13 meV per atom in nine of ten, but about one magnetic run in fifty ended in another state."}, "notes": ["The values with spin–orbit coupling rest on a further run, with no atom moved. All the others leave it out.", "The hull is built from a list of measured and predicted phases of these elements, in the same method. Most of those were relaxed by a learned potential and then loosely by DFT, which in a few left the potential's cell as it was.", "Without spin–orbit coupling, which lowers free atoms of Tl, Pb, Bi and Po, the cohesive energy is too high.", "The formation energy leaves out zero-point energy, which matters with so much hydrogen.", "The cohesive energy is relative to free atoms, and not to free molecules.", "An organic compound can lie far above the hull and still keep, since its bonds change only over high barriers.", "The groups are judged by their atoms' distances, and leave out bonds to metals.", "A label such as C1 counts that element's sites, in the structure's order.", "Our list of phases has no other structure of this formula, so none was compared.", "In a crystal of molecules, the gap in r²SCAN+rVV10 was typically 35 to 45% narrower than by G₀W₀ in our tests."], "caution": "Some of these results are doubtful; see the notes after them.", "values": {"formation_energy_eV_per_atom": -0.06, "energy_above_hull_meV_per_atom": 193, "cohesive_energy_eV_per_atom": 4.75, "band_gap_eV": 4.4, "gap_is_direct": true, "least_direct_gap_eV": 4.4, "density_g_per_cm3": 1.72, "volume_Å3_per_atom": 9.68, "magnetic_order": "none", "formation_energy_with_spin_orbit_eV_per_atom": -0.058, "band_gap_with_spin_orbit_eV": 4.4, "least_direct_gap_with_spin_orbit_eV": 4.4, "covalent_groups_of_non_metals_per_formula_unit": {"C24H31BN9": 1}, "dimensions_of_bonding": 0, "is_polar": true, "nearest_neighbours_Å": {"C–H": 1.08, "C–N": 1.16, "B–H": 1.2, "C–C": 1.39, "Tl–N": 2.73}, "neighbours": {"Tl": "3 N at 2.73 Å [distorted TlN₃ trigonal pyramid]", "B": "1 H at 1.20 Å and 3 N at 1.54 Å", "C1": "1 H at 1.08 Å, 1 N at 1.33 Å and 1 C at 1.39 Å (N–C–C 108°)", "C2": "1 N at 1.33 Å and 2 C at 1.42 and 1.50 Å", "C3 and C7": "3 H at 1.09 Å and 1 C at 1.52 to 1.54 Å", "C4": "3 C (1 at 1.39, 1 at 1.40 and 1 at 1.42 Å)", "C5": "4 C (1 at 1.50, 1 at 1.52 and 2 at 1.54 Å)", "C6": "1 N at 1.16 Å and 1 C at 1.40 Å (N–C–C 180°)", "N1": "1 C at 1.33 Å, 1 N at 1.37 Å (C–N–N 111°) and 1 B at 1.54 Å", "N2": "1 C at 1.33 Å, 1 N at 1.37 Å (C–N–N 107°) and 1 Tl at 2.73 Å", "N3": "1 C at 1.16 Å", "H1": "1 B at 1.20 Å", "H2, H3, H4, H5, H6 and H7": "1 C at 1.08 to 1.09 Å"}, "lowest_mixture_of_other_formulas": [{"formula": "NH3", "space_group": "P2_13", "share_of_atoms": 0.485, "formation_energy_eV_per_atom": -0.365, "structure_is_from": "the Materials Project"}, {"formula": "C", "share_of_atoms": 0.337}, {"formula": "CH4", "space_group": "I-43m", "share_of_atoms": 0.133, "formation_energy_eV_per_atom": -0.258, "structure_is_from": "the Materials Project"}, {"formula": "BN", "space_group": "P6_3/mmc", "share_of_atoms": 0.03, "formation_energy_eV_per_atom": -1.409, "structure_is_from": "the Materials Project"}, {"formula": "Tl", "share_of_atoms": 0.015}], "energy_above_that_mixture_meV_per_atom": 193}, "structure": {"cell": {"a": 16.663, "c": 7.97}, "sites": [["Tl", "3a", 0, 0, -0.0076], ["B", "3a", 0, 0, 0.4485], ["C", "9b", 0.0864, 0.9136, 0.5033], ["C", "9b", 0.1133, 0.8867, 0.2409], ["C", "9b", 0.118, 0.882, 0.9261], ["C", "9b", 0.1273, 0.8727, 0.4123], ["C", "9b", 0.1449, 0.8551, 0.0907], ["C", "9b", 0.1721, 0.8279, 0.4805], ["C", "18c", 0.1007, 0.3514, 0.0964], ["N", "9b", 0.0512, 0.9488, 0.3944], ["N", "9b", 0.0673, 0.9327, 0.2331], ["N", "9b", 0.2091, 0.7909, 0.5379], ["H", "3a", 0, 0, 0.5993], ["H", "9b", 0.0805, 0.9195, 0.6368], ["H", "9b", 0.143, 0.857, 0.8231], ["H", "18c", 0.023, 0.3818, 0.7499], ["H", "18c", 0.0428, 0.1931, 0.9143], ["H", "18c", 0.1167, 0.3907, 0.2131], ["H", "18c", 0.128, 0.4009, -0.0072]], "relaxed_in": "r²SCAN+rVV10", "before_relaxation": {"source": "a measured one from the Crystallography Open Database", "space_group": "R3m", "cell": {"a": 16.864, "c": 8.158}, "sites": [["Tl", "3a", 0, 0, 0], ["B", "3a", 0, 0, 0.4462], ["C", "9b", 0.0858, 0.9142, 0.4979], ["C", "9b", 0.112, 0.888, 0.242], ["C", "9b", 0.116, 0.884, 0.9339], ["C", "9b", 0.1255, 0.8745, 0.4092], ["C", "9b", 0.1433, 0.8567, 0.0964], ["C", "9b", 0.1707, 0.8293, 0.4774], ["C", "18c", 0.0991, 0.3466, 0.0978], ["N", "9b", 0.0506, 0.9494, 0.3925], ["N", "9b", 0.0662, 0.9338, 0.2331], ["N", "9b", 0.2069, 0.7931, 0.5324], ["H", "3a", 0, 0, 0.5664], ["H", "9b", 0.0836, 0.9164, 0.6116], ["H", "9b", 0.137, 0.863, 0.8432], ["H", "18c", 0.0248, 0.3919, 0.7596], ["H", "18c", 0.0506, 0.1943, 0.9286], ["H", "18c", 0.1158, 0.3822, 0.1966], ["H", "18c", 0.12, 0.3868, 0.0047]]}}, "measured": ["Measured at 153 K: a = 16.864 Å and c = 8.158 Å (Inorganic Chemistry, 2008; COD 4305348). The relaxed volume is 4.6% smaller. In the measured cell, the relaxed fractional coordinates put every atom but H within 0.09 Å of its measured place, and every H within 0.27 Å. A measured place of H is often rough, above all where it was found with X-rays, which hardly see H and put it too near the atom that it is bonded to."], "notes_on_the_results": {"notes": ["DFT reaches this structure both by itself and after a learned potential has taken the relaxation's first steps. No distortion of lower symmetry was looked for, except any that an order of spins or orbitals brings, so the crystal may be unstable against one.", "In a separate calculation of its elastic constants at 0 K, a strain lowered the structure's energy, so it came out mechanically unstable. These values are for it undistorted.", "The strongest bonds, judged by their lengths, form separate TlBC₂₄N₉H₃₁ groups, and the shortest contact between those is H–H at 2.34 Å. Between atoms other than H it is C–C at 3.33 Å.", "The formation energy is relative to hcp Tl, α-rhombohedral B, graphite, N₂ molecules and H₂ molecules.", "No moments survive from a start with parallel spins.", "The band gap is direct, at the zone-boundary point k = (0, 1, 0.5). Here k is in the reciprocal axes of the conventional cell."]}, "run_times": {"relaxation_and_ground_state": ["The learned potential PET-MAD, first guess at the structure, which DFT may not use (66 atoms): 25 s on 4 vCPUs (Intel Xeon).", "r²SCAN+rVV10 single point, 3 runs (66 atoms, 3×3×3 k-mesh): from 10 s to 19 s (spin-polarised) on 16 vCPUs (AMD EPYC), summing to 41 s.", "r²SCAN+rVV10 relaxation, 4 runs (66 atoms): from 10 s (3×3×3 k-mesh, 3 steps) to 39 s (3×3×3 k-mesh, 10 steps) on 16 vCPUs, summing to 89 s.", "r²SCAN+rVV10 single point with band energies, 2 runs (66 atoms, 3×3×3 k-mesh): 9 s (bands at 11 k-points) and 19 s (bands at 29 k-points) on 16 vCPUs (AMD EPYC).", "r²SCAN+rVV10+SOC single point with band energies (66 atoms, 3×3×3 k-mesh, bands at 7 k-points): 23 s on 16 vCPUs (AMD EPYC).", "Together these used 50 vCPU-minutes."]}}